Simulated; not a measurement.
{"formula": "Sr2InGa4Al3", "space_group": "P-4m2", "property": "orbital make-up of the electronic states", "method": {"name": "r²SCAN, with Löwdin's projections of the states", "program": "our DFT code", "known_error": "In our tests on 61 crystals, our DFT code and VASP agreed within 0.05 eV on a centre and 1 point on a share nine times in ten, but another choice of orbitals often changes a share by 10 to 60% of itself, and typically moves a centre by 0.1 eV, or by 0.3 for an early metal's d and 0.7 for a metal's p."}, "notes": ["Our DFT code projects the states on free atoms' orbitals, made orthogonal by Löwdin's method, and our own script averages over energy, so counts and shares are approximate.", "A shell's centre is the mean energy of the middle 80% of its filled states, over all its element's atoms, and its marks are the means around their 10% and 90% points. Its count includes its share of the bonds, so a formally empty shell has one too.", "Energies are from the Fermi level, and states are counted down to −17 eV. A shell may have gaps between its marks, so its centre is a mean and needn't be a level. Weight in a distant band can pull a mark far out, and the centre too.", "Densities of states are of both spins, and are converged to about 5%, except beside narrow peaks and in dips. Those at the Fermi level are averaged over about 0.1 eV, so beside a steep edge they take in its tail.", "The rest of the states lies in shells that aren't named, such as most elements' outer s, or in no orbital, as between the atoms. Most metals' empty p shells aren't projected on, so their neighbours' counts and shares take in part of that weight.", "The empty d shell of Sr is projected on for the shares, and not for the counts.", "The d shell of Sr is wide enough to take in part of the neighbours' states, so its weight at the Fermi level can be too high.", "These states are calculated without spin–orbit coupling, which would split In 5p."], "structure": {"cell": {"a": 4.499, "c": 10.946}, "sites": [["Sr", "2g", 0, 0.5, 0.2598], ["In", "1a", 0, 0, 0], ["Ga", "1c", 0.5, 0.5, 0.5], ["Ga", "1d", 0, 0, 0.5], ["Ga", "2g", 0, 0.5, 0.857], ["Al", "1b", 0.5, 0.5, 0], ["Al", "2g", 0, 0.5, 0.6252]], "relaxed_in": "r²SCAN", "starting_structure": "a calculated one from the Alexandria database"}, "values": {"filled_shells": {"In 5s": {"electrons_per_atom": 1.0, "centre_eV": -6.27, "lower_mark_eV": -9.7, "upper_mark_eV": -1.9}, "In 5p": {"electrons_per_atom": 2.1, "centre_eV": -3.89, "lower_mark_eV": -8.3, "upper_mark_eV": -1.1}, "Ga 4s": {"electrons_per_atom": 1.1, "centre_eV": -6.71, "lower_mark_eV": -9.5, "upper_mark_eV": -2.4}, "Ga 4p": {"electrons_per_atom": 2.5, "centre_eV": -3.11, "lower_mark_eV": -7.1, "upper_mark_eV": -0.8}, "Al 3p": {"electrons_per_atom": 2.2, "centre_eV": -3.54, "lower_mark_eV": -8.2, "upper_mark_eV": -1.0}}, "states_at_the_fermi_level_per_eV_per_atom": 0.21, "mean_states_per_eV_per_atom_in_ranges_from_the_fermi_level": {"−1.5 to 0 eV": 0.3, "−0.3 to 0 eV": 0.14, "0 to 0.3 eV": 0.24, "0 to 1.5 eV": 0.38}, "shares_at_the_fermi_level_percent": {"Ga 4p": 39, "Al 3p": 20, "Sr 4d": 14, "Ga 4s": 7, "In 5p": 6, "In 5s": 4, "the rest": 10}, "states_at_the_fermi_level_per_eV_per_atom_of_its_element": {"Sr 4d": 0.14, "In 5s": 0.087, "In 5p": 0.12, "Ga 4s": 0.038, "Ga 4p": 0.2, "Al 3p": 0.14}}, "ground_state": {"method": "r²SCAN", "program": "our DFT code", "energy_above_hull_meV_per_atom": 35, "magnetic_order": "none"}, "notes_on_the_results": {"notes": ["Within 1.5 eV of the Fermi level the density of states, per eV and atom and averaged over about 0.1 eV, is highest (0.62) at +1.10 eV. Within 1.5 eV of the Fermi level it is lowest (0.14) at −0.15 eV."]}, "run_times": {"this_property": ["Our DFT code, r²SCAN single point with density of states, 2 runs (10 atoms, 256 k-points, 1,350-point k-mesh for the density of states): 26 to 29 s each on 16 vCPUs (AMD EPYC).", "Of these, the runs added for the analysis of the shells (methods run: r²SCAN) used 7.7 vCPU-minutes.", "Of these, the runs added for the analysis of the Fermi level (methods run: r²SCAN) used 6.9 vCPU-minutes.", "A calculation may also rest on runs that weren't added for it."]}}